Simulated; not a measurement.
{"formula": "Zn2TeS", "space_group": "P-4m2", "property": "orbital make-up of the electronic states", "method": {"name": "r²SCAN, with Löwdin's projections of the states", "program": "our DFT code", "known_error": "In our tests on 61 crystals, our DFT code and VASP agreed within 0.05 eV on a centre and 1 point on a share nine times in ten, but another choice of orbitals often changes a share by 10 to 60% of itself, and typically moves a centre by 0.1 eV, or by 0.3 for an early metal's d and 0.7 for a metal's p."}, "notes": ["Our DFT code projects the states on free atoms' orbitals, made orthogonal by Löwdin's method, and our own script averages over energy, so counts and shares are approximate.", "A shell's centre is the mean energy of the middle 80% of its filled states, over all its element's atoms, and its marks are the means around their 10% and 90% points. Its count includes its share of the bonds, so a formally empty shell has one too.", "In our tests against measurement (in arXiv:1505.05245 and arXiv:2007.11150), r²SCAN put the d states of Zn and Cd 1.6 to 3.2 eV too high.", "Energies are from the valence-band top, and states are counted down to −17 eV. A shell may have gaps between its marks, so its centre is a mean and needn't be a level. Weight in a distant band can pull a mark far out, and the centre too.", "The shares of the highest filled and the lowest empty state are means over any states that are degenerate with them. Those within 0.3 eV can differ, since a flatter band nearby can outweigh that state.", "These states are calculated without spin–orbit coupling, which would split Te 5p.", "The remaining notes are on the crystal's structure and ground state.", "The gap in r²SCAN is typically 20 to 30% too narrow, by our tests.", "With spin–orbit coupling a gap in r²SCAN is usually too narrow, so it needn't be nearer the real one than the gap without."], "caution": "Some of these results are doubtful; see the notes after them.", "structure": {"cell": {"a": 4.081, "c": 5.728}, "sites": [["Zn", "2g", 0, 0.5, 0.2813], ["Te", "1a", 0, 0, 0], ["S", "1c", 0.5, 0.5, 0.5]], "relaxed_in": "r²SCAN", "starting_structure": "a calculated one from the Open Quantum Materials Database"}, "values": {"filled_shells": {"Zn 3d": {"electrons_per_atom": 10.0, "centre_eV": -6.84, "lower_mark_eV": -7.1, "upper_mark_eV": -6.4}, "Te 5s": {"electrons_per_atom": 1.9, "centre_eV": -11.08, "lower_mark_eV": -11.4, "upper_mark_eV": -7.5}, "Te 5p": {"electrons_per_atom": 5.1, "centre_eV": -2.29, "lower_mark_eV": -5.4, "upper_mark_eV": -0.6}, "S 3p": {"electrons_per_atom": 5.2, "centre_eV": -3.23, "lower_mark_eV": -6.0, "upper_mark_eV": -1.4}}, "shares_within_0.3_eV_of_the_valence_band_top_percent": {"Te 5p": 76, "S 3p": 15, "Zn 3d": 5, "the rest": 4}, "shares_within_0.3_eV_of_the_conduction_band_bottom_percent": {"Te 5s": 10, "S 3p": 4, "Te 5p": 3, "the rest": 83}, "shares_of_the_highest_filled_state_percent": {"Te 5p": 74, "S 3p": 19, "Zn 3d": 5, "the rest": 2}, "shares_of_the_lowest_empty_state_percent": {"Te 5s": 12, "the rest": 87}}, "ground_state": {"method": "r²SCAN", "program": "our DFT code", "energy_above_hull_meV_per_atom": 68, "magnetic_order": "none"}, "notes_on_the_results": {"notes": ["The rest of the states lies in shells that aren't named, such as most elements' outer s, or in no orbital, as between the atoms. At the conduction-band bottom it is so large that the named shells are a poor description. Most metals' empty p shells aren't projected on, so their neighbours' counts and shares take in part of that weight."]}, "run_times": {"this_property": ["Our DFT code, r²SCAN single point with density of states (4 atoms, 180 k-points, 1,960-point k-mesh for the density of states): 16 s on 4 vCPUs (AMD EPYC)."]}}